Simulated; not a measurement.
{"formula": "Ca2Nb2O7", "space_group": "Fd-3m", "property": "Raman spectrum", "method": {"name": "harmonic modes at Γ, from force constants, Born charges and Raman tensors by perturbation theory in r²SCAN, with Placzek's formula for a powder's areas at 532 nm and 300 K, off resonance", "program": "The DFT code, with our own scripts for the modes, their symmetries and their areas", "known_error": "In our tests on 40 insulators, half of 110 measured Raman lines were met within 1.4%, and nine in ten within 7%; none of those crystals had an imaginary mode at Γ."}, "notes": ["Strongest means of largest area. Widths aren't calculated, and a narrow line may stand taller.", "Only a few kinds of bond are examined in naming a mode's motion, so it may also stretch others.", "The remaining notes are on the crystal's structure and ground state.", "A real form can lie above another if it is made at high pressure or temperature. DFT can also misrank two forms, as r²SCAN puts rutile above anatase, and hcp Co above bcc.", "The gap in r²SCAN is typically 20 to 30% too narrow, by our tests."], "caution": "Some of these results are doubtful; see the notes after them.", "structure": {"origin_choice": 2, "cell": {"a": 10.435}, "sites": [["Ca", "16c", 0, 0, 0], ["Nb", "16d", 0.5, 0.5, 0.5], ["O", "8a", 0.125, 0.125, 0.125], ["O", "48f", 0.4325, 0.125, 0.125]], "relaxed_in": "r²SCAN", "starting_structure": "a calculated one from the Materials Project"}, "values": {"lines_allowed_by_symmetry": 6, "strongest_line_cm-1": null, "strongest_line_percent_of_area": null, "strongest_line_efficiency_1e-9_per_cm_per_sr": null, "total_efficiency_1e-9_per_cm_per_sr": null, "lines": [{"frequency_cm-1": 303, "symmetry": "T2g", "area_percent_of_strongest": null, "kinetic_energy_and_motion": "O 100%"}, {"frequency_cm-1": 342, "symmetry": "Eg", "area_percent_of_strongest": null, "kinetic_energy_and_motion": "O 100%"}, {"frequency_cm-1": 383, "symmetry": "T2g", "area_percent_of_strongest": null, "kinetic_energy_and_motion": "O 100%"}, {"frequency_cm-1": 472, "symmetry": "T2g", "area_percent_of_strongest": null, "kinetic_energy_and_motion": "O 100%"}, {"frequency_cm-1": 500, "symmetry": "A1g", "area_percent_of_strongest": null, "kinetic_energy_and_motion": "O 100%"}, {"frequency_cm-1": 878, "symmetry": "T2g", "area_percent_of_strongest": null, "kinetic_energy_and_motion": "O 100%; stretches Nb–O"}], "optical_modes_by_where_symmetry_allows_them": {"Raman": "A1g + Eg + 4T2g", "infrared": "7T1u", "neither Raman nor infrared": "3A2u + 3Eu + 2T1g + 4T2u"}, "mean_electronic_permittivity": 5.09}, "ground_state": {"method": "r²SCAN", "program": "dft", "energy_above_hull_meV_per_atom": 40, "magnetic_order": "none"}, "notes_on_the_results": {"notes": ["By the unsettled areas, the line of largest area, at 500 cm⁻¹ and of symmetry A1g, has an efficiency of 511 × 10⁻⁹ per cm and steradian, and 70% of the area of all the lines. Together, they have 726 × 10⁻⁹ per cm and steradian.", "No strongest line or area counts as a value, since the structure is unstable as calculated.", "In the vibration at 500 cm⁻¹, with the largest move of an atom taken as 0.1 Å, the first-order changes of length include +0.04 Å for Nb–O (1.97 Å long) and −0.07 to 0.00 Å for Ca–O (2.26 to 2.65 Å long, and changing most at 2.65).", "For the three strongest lines by the unsettled areas, the sites with at least 15% of the kinetic energy are: O2 (100%) in the A1g line at 500 cm⁻¹; O2 (100%) in the Eg line at 342 cm⁻¹; O2 (100%) in the T2g line at 303 cm⁻¹. An element's sites are numbered in the structure's order.", "With a least direct gap of only 1.98 eV in r²SCAN, the Raman strengths are rough, and in our test a gap of 1.2 eV gave ZnO the wrong strongest line. They grow fast as a gap narrows, so any error in the gap shows in them, and a laser of 2.33 eV that is near the real gap, or above it, gives other strengths, by resonance.", "An imaginary frequency means that in r²SCAN the crystal would distort along that vibration. Moving the atoms along the vibration at 76i cm⁻¹ would lower the space group to I4_1md, R3m or Ima2, or further, depending on how its components are combined.", "An imaginary mode, T1u at 76i cm⁻¹, isn't Raman-active, and so isn't among the lines.", "Its harmonic spectrum, by frozen waves, has a mode of 75i cm⁻¹ at Γ, so the crystal may distort at 0 K, and all of this is for the undistorted structure.", "The remaining notes are on the crystal's structure and ground state.", "The crystal lies 40 meV per atom above another structure of this formula, in space group Pna2_1."]}, "run_times": {"this_property": ["r²SCAN DFPT Γ-point phonons, permittivity and Born charges with their ground state (22 atoms, 4×4×4 k-mesh, further k-points of its own for the field's response): 47 s on 16 vCPUs (AMD EPYC).", "r²SCAN DFPT Raman tensors and χ⁽²⁾ with their ground state (22 atoms, 3×3×3 k-mesh, further k-points of its own for the field's response): 47 s on 16 vCPUs (AMD EPYC).", "Together these used 25 vCPU-minutes."]}}